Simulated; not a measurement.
{"formula": "Na2SiN2", "space_group": "Ibam", "property": "refractive index and optical absorption", "method": {"name": "r²SCAN by independent particles, moved to HSE06's gap, without excitons, local fields, phonons or spin–orbit coupling", "program": "dft", "known_error": "In our tests on 54 crystals with direct gaps over 1.2 eV, it missed the refractive index measured below the gap by 3% on average, while Abbe numbers were about a quarter too high, and absorption near the edge was often only half the measured."}, "notes": ["The onsets share the error of HSE06's gap. In our tests on 150 semiconductors to which it gave 1 to 4 eV, HSE06 missed the measured gap by 0.3 eV on average, and was up to about 1 eV too narrow in ionic ones.", "The remaining notes are on the crystal's structure and ground state.", "The gap in r²SCAN is typically 20 to 30% too narrow, by our tests."], "structure": {"cell": {"a": 5.472, "b": 9.411, "c": 4.811}, "sites": [["Na", "8j", 0.1161, 0.3433, 0], ["Si", "4a", 0, 0, 0.25], ["N", "8j", 0.1748, 0.0925, 0]], "relaxed_in": "r²SCAN", "starting_structure": "a calculated one, made by putting other elements into a structure from the Materials Project or the Crystallography Open Database and relaxing it with the learned potential PET-OMat"}, "values": {"refractive_index_at_long_wavelengths": 1.85, "electronic_permittivity": 3.42, "refractive_index_at_589_nm": 1.88, "refractive_index_at_589_nm_by_polarisation": {"along a": 1.88, "along b": 1.82, "along c": 1.95}, "birefringence_at_long_wavelengths": 0.13, "birefringence_at_589_nm": 0.136, "abbe_number": 33, "onset_of_direct_absorption_at_1_per_μm_eV": 4.7, "onset_above_band_gap_eV": 1.12, "onset_of_direct_absorption_at_10_per_μm_eV": 5.55, "direct_absorption_at_589_nm_per_μm": 0, "efficiency_of_an_ideal_solar_cell_0.5_μm_thick_by_direct_absorption_percent": 0.0}, "ground_state": {"method": "r²SCAN", "program": "dft", "energy_above_hull_meV_per_atom": 0, "magnetic_order": "none"}, "notes_on_the_results": {"notes": ["Every transition is moved up by 0.73 eV, which makes the least direct gap 3.91 eV, as in HSE06. The band gap in HSE06 is 3.58 eV, and without phonons nothing is absorbed between the two.", "The transition across r²SCAN's least direct gap, at Γ, is forbidden or nearly so: its Kane energy 2|p|²/m is under 0.01 eV. The first transition at that point whose mean Kane energy is 1 eV or more lies 0.72 eV higher.", "Direct absorption that is under 1 per μm, but can still matter in a thick piece, begins at the least direct gap of 3.91 eV.", "Some polarisation reaches 1 per μm at 4.64 eV, and at 5.14 eV all of them do, a spread of 0.50 eV. By axis, it is first reached at 4.64 eV along a, 4.73 eV along b and 5.14 eV along c.", "Up to 11 eV, the mean ε₂, smoothed by 0.1 eV, has peaks of 4.7 at 7.2 eV and 5.0 at 8.6 eV."]}, "run_times": {"this_property": ["HSE06 single point with band energies (10 atoms, 75 k-points, bands at 3 k-points): 16 s on 16 vCPUs (AMD EPYC).", "r²SCAN single point with independent-particle optics (10 atoms, 135 k-points, 61 bands, k·p interpolation between the k-points): 22 s on 4 vCPUs (AMD EPYC).", "r²SCAN single point with independent-particle optics (10 atoms, 135 k-points, 1 k-point for the optics, 16 empty bands): 5 s on 4 vCPUs (AMD EPYC).", "Together these used 6.1 vCPU-minutes."]}}